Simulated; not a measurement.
{"formula": "CrMn", "space_group": "Pm-3m", "property": "orbital make-up of the electronic states", "method": {"name": "r²SCAN, with Löwdin's projections of the states", "program": "our DFT code", "known_error": "In our tests on 61 crystals, our DFT code and VASP agreed within 0.05 eV on a centre and 1 point on a share nine times in ten, but another choice of orbitals often changes a share by 10 to 60% of itself, and typically moves a centre by 0.1 eV, or by 0.3 for an early metal's d and 0.7 for a metal's p."}, "notes": ["Our DFT code projects the states on free atoms' orbitals, made orthogonal by Löwdin's method, and our own script averages over energy, so counts and shares are approximate.", "A shell's centre is the mean energy of the middle 80% of its filled states, over all its element's atoms, and its marks are the means around their 10% and 90% points. Its count includes its share of the bonds, so a formally empty shell has one too.", "Energies are from the Fermi level, and states are counted down to −12 eV, or −17 for Cr 3d. A shell may have gaps between its marks, so its centre is a mean and needn't be a level. Weight in a distant band can pull a mark far out, and the centre too.", "Densities of states are of both spins, and are converged to about 5%, except beside narrow peaks and in dips. Those at the Fermi level are averaged over about 0.1 eV, so beside a steep edge they take in its tail.", "The rest of the states lies in shells that aren't named, such as most elements' outer s, or in no orbital, as between the atoms. Most metals' empty p shells aren't projected on, so their neighbours' counts and shares take in part of that weight.", "The remaining notes are on the crystal's structure and ground state.", "r²SCAN puts the magnetic metals Cr, Fe and Co too low in energy beside many of their compounds, so one that has been made can seem unstable, most of all where that element is among its competing phases.", "r²SCAN can give a metal moments that are too large, or that the real one lacks, and can choose the wrong order.", "r²SCAN's large moments on Cr or Mn made several metals' volumes over 5% too large in our tests."], "caution": "The crystal's structure or ground state is in some doubt; see the notes after the results.", "values": {"filled_shells": {"Cr 3d": {"electrons_per_atom": 5.1, "centre_eV": -2.78, "lower_mark_eV": -4.3, "upper_mark_eV": -1.2}, "Mn 3d": {"electrons_per_atom": 5.5, "centre_eV": -3.68, "lower_mark_eV": -4.8, "upper_mark_eV": -2.1}}, "states_at_the_fermi_level_per_eV_per_atom": 0.67, "mean_states_per_eV_per_atom_in_ranges_from_the_fermi_level": {"−1.5 to 0 eV": 0.41, "−0.3 to 0 eV": 0.51, "0 to 0.3 eV": 0.94, "0 to 1.5 eV": 1.55}, "shares_at_the_fermi_level_percent": {"Cr 3d": 60, "Mn 3d": 20, "the rest": 20}, "states_at_the_fermi_level_per_eV_per_atom_of_its_element": {"Cr 3d": 0.81, "Mn 3d": 0.26}}, "structure": {"cell": {"a": 3.044}, "sites": [["Cr", "1a", 0, 0, 0], ["Mn", "1b", 0.5, 0.5, 0.5]], "relaxed_in": "r²SCAN", "starting_structure": "a calculated one from the Alexandria database"}, "ground_state": {"method": "r²SCAN", "program": "our DFT code", "energy_above_hull_meV_per_atom": 23, "magnetic_order": "ferrimagnetic"}, "notes_on_the_results": {"notes": ["Within 1.5 eV of the Fermi level the density of states, per eV and atom and averaged over about 0.1 eV, is highest (2.10) at +0.75 eV. Within 1.5 eV of the Fermi level it is lowest (0.30) at −0.60 eV.", "The remaining notes are on the crystal's structure and ground state.", "The crystal's relaxation moved far from the starting structure.", "The crystal's relaxation began in space group P2_1/m with 4 atoms in the primitive cell, and ended within 0.03 Å of the higher symmetry of space group Pm-3m."]}, "run_times": {"this_property": ["Our DFT code, r²SCAN single point with density of states (4 atoms, 768 k-points, 4,950-point k-mesh for the density of states, spin-polarised): 74 s on 4 vCPUs (Intel Xeon)."]}}